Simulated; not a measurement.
{"formula": "NaDySeS", "space_group": "R3m", "property": "band gap", "method": {"name": "HSE06, without phonons or spin–orbit coupling", "program": "our DFT code", "known_error": "In our tests on six semiconductors with 4f electrons in the core, HSE06's gap was narrower than the measured one, mostly an edge of absorption, by 0.35 eV on average and by up to 0.6."}, "notes": ["Real 4f levels can lie within the gap, and absorb light below it.", "Coordinates of k are in the reciprocal axes of the conventional cell.", "The remaining notes are on the crystal's structure and ground state.", "Dy is calculated as trivalent, with its 4f electrons held in the core, so their moment and levels are left out. Its PAW file is pslibrary's, regenerated with an added f projector that was set by agreement with VASP."], "values": {"band_gap_eV": 2.82, "gap_type": "indirect", "valence_top_at": "Γ", "conduction_bottom_at": "zone-boundary point k = (0, 0.5, 1)", "least_direct_gap_eV": 3.74, "least_direct_gap_at": "zone-boundary point k = (0, 0.5, 1)"}, "structure": {"cell": {"a": 4.044, "c": 20.324}, "sites": [["Na", "3a", 0, 0, 0], ["Dy", "3a", 0, 0, 0.4942], ["Se", "3a", 0, 0, 0.2416], ["S", "3a", 0, 0, 0.7554]], "relaxed_in": "r²SCAN", "starting_structure": "a calculated one from the Alexandria database"}, "ground_state": {"method": "r²SCAN", "program": "our DFT code", "energy_above_hull_meV_per_atom": 5, "band_gap_eV": 2.35, "magnetic_order_without_4f_moments": "none"}, "run_times": {"this_property": ["Our DFT code, HSE06 single point with band energies (4 atoms, 108 k-points, bands at 2 k-points): 15 s on 16 vCPUs (AMD EPYC)."]}}